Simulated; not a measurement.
{"defect": "Ga in place of Al", "place": "1.7 Å into the amorphous Al₂O₃ from interface 1, the Ga face, (0001), of GaN under Al₂O₃", "stack": "Al₂O₃ on GaN(0001)", "series": ["Ga on the Al site of amorphous Al₂O₃ in a stack of Al₂O₃ on GaN(0001), by its depth at interface 1, the Ga face, (0001), of GaN under Al₂O₃"], "model": "The clean cell has 285 atoms and is 11.5 × 11.5 Å in the plane. It repeats 13 Å of GaN and 11 Å of amorphous Al₂O₃, with no vacuum. The cell is a periodic stack of 13 Å of GaN(0001), at its own r²SCAN lattice in the plane, and 11 Å of amorphous Al₂O₃, of about 3.2 g/cm³. The channel's two faces have 14 Ga–O, 12 N–Al, 3 N–H and 1 Ga–H bonds. The film has just enough oxygen to close every shell. The learned potentials NEP89 and PET-MAD melted the film and cooled it over about 110 ps, with restraints that kept the faces' chosen bonds, the layers and a small dipole, and hindered its crystallising. It was chosen from several such quenches for a clean gap and a weak field in the channel, in r²SCAN. r²SCAN made and undid 24 defects in it, to let it settle, and relaxed its atoms and its period. A real interface has many local structures, and this is only one model. The disorder of so small a cell leaves a built-in field of about 0.9 V/nm in the film, in HSE06, which shifts its levels with depth. The Al₂O₃ has partly ordered, following the crystal, with its O in five planes, so it is no true glass, though its band edges are taken as the glass's.", "method": "Plane-wave PAW DFT in our DFT code, with waves that fade out about a cutoff of 510 eV and end at 561, the one k-point (¼, ¼, ¼) and 0.01 eV of Gaussian smearing. The meta-GGA r²SCAN and the screened hybrid HSE06 each relaxed all the atoms, at a fixed lattice. The learned potential PET-MAD, which knows no charge, relaxed 74 starts near this site and proposed 19 forms. Rough neutral single points, and then the relaxed states' orbitals, suggested which charges could be stable with the Fermi level between about -0.6 and 4.8 eV on HSE06's scale below. No charge past ±4 was tried, nor past ±2 in a cell that differs from the clean one only by an O atom or an added H. r²SCAN relaxed the likeliest forms, and some that were built by rule, with the charge 0 or −1. In each charge that it held, it also relaxed any new form among the lowest two that another learned potential found from those forms and 32 or more distortions. That search had two rounds, whose starts and forms are counted together, repeats included. The second had more and other distortions, and handed up to twice as many forms to r²SCAN. HSE06 relaxed the lowest of them and further starts, with the charge 0 or −1. Each charge's lowest state was then solved again, in every functional, with a free spin and a search for lower electronic states. A charge counts only if it stays at the defect. Its periodic images are removed by this study's own solution of Komsa and Pasquarello's model, with a Gaussian charge and a fitted dipole between layers of calculated permittivity, lined up at the far atoms. As a check, HSE06 relaxed each state again in a cell of twice the area, without that search. A layer's band edges are calculated apart, in the same functional on a k-mesh, and lined up by the potential at its inner atoms. They are the bulk material's, and lack a thin layer's confinement, though a monolayer's are those of the lone sheet. A crystal's have r²SCAN's shift from spin–orbit coupling, which nothing else has, and a glass's lie in the tails of its bands. No energy has vibrations or temperature.", "known_errors": "Against 10 measured levels of dangling bonds at Si and SiC under SiO₂, HSE06 was 0.58 eV off on average (28% of the gap). That failed our check, as it did no better between like cases than predicting no change. On Si its +1/0 levels were on average 0.31 eV too low (28%), and its 0/−1 levels 0.13 eV too high (12%). On SiC those of a C adatom over a second-layer C, which may not be the measured centre, were 2.01 eV too high (62%). On the hollow site, which was tried afterwards, its +1/0 level was 0.43 eV too low (13%), and its 0/−1 level 0.92 eV too high (28%). Against 46 measured levels of main-group defects in bulk crystals, placed in the middle of such stacks' channels, HSE06 gave a value for 43, and was 0.13 eV off on average (7% of the gap). That missed our marks, but beat predicting no change between like cases. Against 24 measured levels of transition metals placed likewise, HSE06 was 0.18 eV off on average (13% of the gap). That passed our check. Against 9 measured levels in insulators, which are less surely assigned, HSE06 gave a value for 7, and was 0.54 eV off on average (8% of the insulator's calculated gap), mostly too low. That missed our marks, but beat predicting no change between like cases. Against 36 measured valence offsets at insulators, HSE06 was 0.73 eV off on average (36% of their size), mostly too low. That missed our marks, but beat predicting no change between like cases. HSE06's isotropic hyperfine couplings were a median of 22% from 9 measured ones. That missed our marks, but beat predicting no change between like cases. This stack's HSE06 barrier for holes from GaN into amorphous Al₂O₃, at its (0001) face, is 0.65 eV (60%) under the median of 5 laboratories' measurements, which span 1.4 eV. This stack's HSE06 barrier for holes from GaN into amorphous Al₂O₃, at its (000-1) face, is 0.56 eV (28%) under one laboratory's measurement. This stack's HSE06 barrier for electrons from GaN into amorphous Al₂O₃, at its (0001) face, is 0.40 eV (18%) under one laboratory's measurement. A 4×4 k-mesh moved r²SCAN's formation energies of seven defects by up to 0.03 eV (about 1%) in a stack on Si that is 12 Å wide, and a Si vacancy's by 0.18 eV (about 5%) in one of 11 Å. The search for forms had one round unless the method says two, and it can miss a lower one, above all in a glass. After one round, a harder search put some charge over 0.1 eV lower in r²SCAN in 18 of 70 random defects, by 0.55 eV on average (19% of those formation energies) and up to 1.3. After two, a third round did so in 8 of 50 others, by 0.47 eV on average (23% of those formation energies) and up to 1.0. A state with fewer than two unpaired electrons had our DFT code's light search for lower electronic states, and its standard one lowered none of 180 such states. In 139 defects, VASP's r²SCAN levels on the same structures differed by 0.02 eV on average (0.8% of the first layer's HSE06 gap).", "notes": ["None of the other charges that were tried gave HSE06 a deep level in that range. This cell can't show a shallow level.", "The defect may have further levels in its own layer's wider gap, since a charge whose orbital lies in the bands of GaN can't be kept on it here."], "conventions": "Edges, levels and orbitals count from each functional's own valence edge of GaN, where that layer comes nearest to the defect. A formation energy has the Fermi level there, and exchanges atoms with α-Ga and fcc Al. A solid element has its r²SCAN structure, a dense k-mesh, and no spin unless it's Cr, Mn, Fe, Co or Ni. A hybrid's energy for a metal is a doubtful zero, as the program often warned there of an unstable state, and its search lowered Co and Ni by 0.1 to 0.3 eV an atom. Atoms keep their numbers in the clean stack. The near atoms' places count from the defect's centre, with z across the layers. Each is at its periodic image nearest that, so a bond may cross the cell's edge. An IAO charge is an atom's charge in our DFT code's intrinsic atomic orbitals.", "the_site_in_the_clean_stack_in_HSE06": {"atoms": [{"atom": "Al196", "bonds_angstrom": ["O 1.823", "O 1.836", "O 1.839", "O 1.897", "O 2.103"], "iao_charge": 1.33}]}, "band_edges_eV": {"HSE06": {"GaN": {"valence": 0.0, "conduction": 3.21}, "amorphous Al₂O₃": {"valence": -0.61, "conduction": 4.83}}, "HISS": {"GaN": {"valence": 0.0, "conduction": 4.06}, "amorphous Al₂O₃": {"valence": -0.84, "conduction": 5.67}}, "TASK": {"GaN": {"valence": 0.0, "conduction": 3.11}, "amorphous Al₂O₃": {"valence": -0.45, "conduction": 5.66}}, "r²SCAN": {"GaN": {"valence": 0.0, "conduction": 2.36}, "amorphous Al₂O₃": {"valence": -0.33, "conduction": 4.04}}, "G₀W₀ from HSE06, in the bulk crystal, on HSE06's scale, with no like correction to the defect's levels": {"known_error": "G₀W₀'s edges aren't shown to be better than the hybrids'. It has no vertex terms or vibrations, its gap of Si is 1.41 eV, or 26% over the 1.12 measured at room temperature, and a start from r²SCAN made seven crystals' gaps 6 to 15% narrower.", "GaN": {"valence": -0.8, "conduction": 3.11}}}, "lowest held charges as the Fermi level rises through the gap of GaN": {"HSE06": ["0"], "HISS": ["0"], "TASK": ["0"], "r²SCAN": ["0"]}, "charge_states": [{"charge": "0", "formation_energy_eV": {"HSE06": 2.45, "HISS": 2.61, "r²SCAN": 2.57}, "in_HSE06": {"net_spin_moment_mu_B": 0, "atoms": [{"atom": "Ga286", "bonds_angstrom": {"O181": 1.827, "O163": 1.902, "O153": 1.913, "O152": 1.949}, "bond_angles_degrees": [92.4, 101.0, 108.0, 109.0, 118.0, 123.0], "iao_charge": 1.17}, {"atom": "O181", "bonds_angstrom": {"Ga286": 1.827, "Al252": 1.855, "Al209": 1.928}, "bond_angles_degrees": [101.0, 108.9, 126.3], "iao_charge": -0.83, "iao_charge_in_the_clean_stack": -0.89}, {"atom": "Al213", "bonds_angstrom": {"O152": 1.776, "O212": 1.795, "O238": 1.81, "O155": 1.816}, "bond_angles_degrees": [90.6, 105.2, 108.5, 112.2, 117.4, 122.3], "iao_charge": 1.33, "iao_charge_in_the_clean_stack": 1.32}], "new_bonds_angstrom": {"O152–Ga286": 1.95, "O153–Ga286": 1.91, "O155–Al213": 1.82, "O163–Ga286": 1.9, "O181–Al209": 1.93, "O181–Ga286": 1.83}, "broken_bonds_angstrom": {"O181–Al213": 3.19}, "largest_move_of_a_host_atom_angstrom": {"within 5 Å": 0.75, "beyond": 0.19}, "included_correction_for_periodic_images_eV": -0.01, "near_atoms_angstrom": {"Ga286": [0.0, 0.0, 0.0], "O181": [0.34, -0.09, 1.79], "O163": [-1.66, -0.54, -0.77], "O153": [0.63, 1.53, -0.96], "O152": [1.42, -1.13, -0.71], "O234": [-0.89, 1.98, 0.99], "Al276": [0.31, 2.9, 0.12], "O225": [-0.09, -2.64, 1.38], "Al209": [-0.66, 1.3, 2.69], "Ga148": [-1.55, -0.57, -2.68], "Al213": [2.86, -1.37, 0.31], "Al252": [0.02, -1.53, 2.91], "O261": [-2.96, 0.51, 1.4], "Ga137": [1.58, -1.29, -2.62], "Al199": [-3.29, -0.61, 0.12], "Ga138": [0.69, 1.71, -2.8], "O206": [1.88, 2.69, 1.0], "O238": [3.66, -0.01, 1.2], "O212": [2.57, -2.79, 1.37], "O155": [4.25, -1.47, -0.85]}}, "change of HSE06's formation energy in a cell of twice the area, eV": 0.04, "higher_forms_without_the_electronic_search": {"r²SCAN": [{"eV_higher": 0.21, "net_spin_moment_mu_B": 0, "new_bonds_angstrom": {"O152–Ga286": 1.95, "O153–Ga286": 1.91, "O155–Al213": 2.24, "O163–Ga286": 1.9, "O181–Ga286": 1.89, "O234–Ga286": 2.24}}, {"eV_higher": 0.48, "net_spin_moment_mu_B": 0, "new_bonds_angstrom": {"O152–Ga286": 1.94, "O153–Ga286": 1.92, "O155–Al213": 1.76, "O158–Al213": 1.87, "O163–Ga286": 1.92, "O181–Al209": 1.93, "O181–Ga286": 1.82, "Al214–O238": 1.9}, "broken_bonds_angstrom": {"O158–Al230": 2.52, "O181–Al213": 3.77, "Al213–O238": 3.18}}, {"eV_higher": 0.97, "net_spin_moment_mu_B": 0, "new_bonds_angstrom": {"O152–Ga286": 1.98, "O153–Ga286": 1.91, "O155–Al213": 1.83, "O163–Ga286": 1.95, "O164–Al276": 1.85, "O181–Al209": 1.89, "O181–Ga286": 1.85, "O234–Ga286": 2.17}, "broken_bonds_angstrom": {"O164–Al189": 2.52, "O181–Al213": 3.1, "O206–Al276": 3.22, "O267–Al275": 2.62}}]}}], "to_add_to_HSE06's_formation_energies_eV": {"with Al from amorphous Al₂O₃ that is in equilibrium with the element O": -7.49}, "charges_tried_and_not_held": {"HSE06": {"−1": "an electron lay in the stack's own empty states, wholly or in part"}, "r²SCAN": {"−1": "an electron lay in the stack's own empty states, wholly or in part"}}, "agreement_of_the_functionals": {"formation_energies_of_one_sign": "1 of 1"}, "run_times": ["r²SCAN relaxation in our DFT code, 13 runs (285 atoms): 92 to 619 s each on 16 vCPUs (AMD EPYC, Intel Xeon, Intel Xeon 6975P-C).", "search of the defect's forms with the learned potential PET-MAD, 2 runs (285 atoms): 299 to 640 s each on 16 vCPUs (AMD EPYC).", "r²SCAN single point with a search for lower states in our DFT code, 2 runs (285 atoms): 141 to 566 s each on 16 vCPUs (AMD EPYC, Intel Xeon).", "r²SCAN rough single points on the proposed forms in our DFT code, 6 runs (285 atoms): 46 to 248 s each on 16 vCPUs (AMD EPYC, Intel Xeon).", "relaxations with a learned potential, and not DFT, 2 runs (285 atoms): 10 to 18 s each on one shared H100.", "HSE06 relaxation in our DFT code, 2 runs (285 atoms): 342 to 611 s each on 16 vCPUs (AMD EPYC, AMD EPYC 9755).", "HSE06 single point with a search for lower states in our DFT code, 2 runs (285 atoms): 611 to 761 s each on 32 vCPUs (AMD EPYC).", "HSE06 relaxation in our DFT code (285 atoms): 794 s on 32 vCPUs (AMD EPYC).", "HISS single point with a search for lower states in our DFT code, 2 runs (285 atoms): 607 to 1,401 s each on 32 vCPUs (AMD EPYC, Intel Xeon).", "TASK single point with a search for lower states in our DFT code, 2 runs (285 atoms): 132 to 578 s each on 16 vCPUs (AMD EPYC, Intel Xeon).", "HSE06 relaxation in our DFT code (570 atoms): 684 s on 60 vCPUs (Intel Xeon).", "HSE06 relaxation in our DFT code (570 atoms): 41 s on one H100."]}